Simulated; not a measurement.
{"material": "amorphous Sn₇₇In₁₇Al₆ oxide", "family": "amorphous oxide semiconductors", "design": {"base": "Sn", "second": "Al", "second_percent": 6, "third": "In", "third_percent": 17, "fourth": null, "fourth_percent": 0}, "nominal_atomic_percent": {"Al": 2.08, "In": 5.89, "O": 65.34, "Sn": 26.69}, "method": "One cell of this glass, which learned potentials quenched from the melt and DFT then relaxed. One cell's values scatter about the glass's. Springs kept the hot anions from pairing. So fast a quench leaves more disorder than a real glass has, and the composition may really crystallise or unmix. VASP then calculated the cells in r²SCAN+rVV10 at one k-point, without spin. A cell counts as relaxed if no force is over 0.15 eV/Å. A learned potential proposes how the ions follow a strain or a field, and directions in which it slides are pinned. That can leave one cell's modulus a fifth too high. The moduli are Voigt's averages, an upper bound. Neighbours are counted within 1.32 times the cation's usual distance to its three nearest anions, and their means are over the cations. The mean bond length averages each kind of bond's median. The formation energy is from the elements' crystals and molecules, whose runs had their own cutoff and k-meshes, with no correction. The electrons' responses are plain r²SCAN's. ε∞ is from our DFT code, by perturbation theory on a 3×3×3 mesh, with the cells as VASP had relaxed them. The ions' part of κ is VASP's, with Born charges from a finite field at one k-point. The spectrum is VASP's, of independent electrons on a 3×3×3 mesh, with the empty bands raised by HSE06's shift. Tauc's line is fitted where α is 30,000 to 200,000 per cm, and no gap is given where it ends well below the cells' lowest transitions. The index is at 633 nm, from our DFT code's ε∞, with that spectrum's dispersion.", "check_against_measurements": {"summary": "Against measurements on dense films and bulk glasses of oxides and oxynitrides, this method's mean error, and its root-mean-square error in a change, were: density 1% low and 5% (45 cases); Young's modulus 18% low and 21% (29 cases); index 1% high and 3% (34 cases); dielectric constant κ 3% low and 37% (76 cases); Tauc gap 13% low and 23% (31 cases, and 1 with no value). Over amorphous materials of all sorts, they were 1% high and 2% for 50 bond lengths, and 1% high and 13% for 53 coordination numbers. No formation energy or thermal conductivity was compared. Those cases had ε∞ from VASP's finite field at one k-point, so the index and κ with our DFT code's ε∞ haven't been compared with measurements.", "properties": {"density": {"bar": "met", "least_change_taken_as_resolved": "12%"}, "Young's modulus": {"bar": "missed, with an error in a change of 21% (23% among films), against a bar of 11% and 64% for predicting no change", "least_change_taken_as_resolved": "26%"}, "refractive index": {"bar": "missed, with an error in a change of 4.1% among films, against a bar of 3.5% and 19% for predicting no change", "least_change_taken_as_resolved": "7%"}, "dielectric constant κ": {"bar": "missed, with an error in a change of 37% (45% among films), against a bar of 15% and 90% for predicting no change", "least_change_taken_as_resolved": "57%"}, "mean bond length": {"bar": "missed, with an error in a change of 2.7% among films, against a bar of 2% and 22% for predicting no change", "least_change_taken_as_resolved": "4%"}, "mean coordination number": {"bar": "missed, with an error in a change of 13% (15% among films), against a bar of 10% and 69% for predicting no change", "least_change_taken_as_resolved": "17%"}}}, "atoms_in_the_cell": {"Al": 2, "In": 6, "O": 66, "Sn": 27}, "density_g_per_cm3": 6.389, "youngs_modulus_gpa": 104.231, "mean_coordination": 5.714, "mean_bond_length_angstrom": 2.074, "formation_energy_ev_per_atom": -1.802, "static_dielectric_constant": 15.867, "refractive_index": 2.109, "bulk_modulus_gpa": 90.205, "shear_modulus_gpa": 39.861, "electronic_dielectric_constant": 4.22, "hse06_gap_between_levels_at_gamma_ev": 2.299, "failures": [], "structure_from_the_learned_potential": {"cubic_cell_side_angstrom": 10.935, "positions_angstrom": {"Al": [[5.639, 8.621, 3.753], [9.949, 1.186, 9.419]], "In": [[3.314, 4.235, 9.144], [5.962, 6.13, 1.045], [0.278, 10.694, 3.095], [4.602, 3.823, 5.837], [8.216, 3.608, 10.606], [10.1, 2.335, 4.645]], "O": [[4.317, 9.754, 3.3], [9.014, 3.974, 6.607], [7.428, 4.585, 1.511], [6.579, 8.106, 7.945], [6.999, 1.781, 10.925], [1.916, 8.899, 9.813], [4.209, 5.072, 0.981], [10.455, 8.357, 10.275], [2.472, 6.048, 10.07], [8.196, 6.37, 6.821], [5.913, 1.199, 4.099], [3.375, 3.085, 7.409], [9.351, 5.873, 9.714], [9.539, 1.385, 0.212], [5.59, 7.769, 2.221], [1.936, 3.826, 1.123], [0.553, 6.461, 0.705], [5.897, 2.267, 6.995], [5.933, 10.663, 1.272], [3.784, 0.533, 6.072], [3.495, 8.459, 7.493], [6.14, 5.046, 6.551], [3.144, 5.421, 5.903], [9.923, 4.056, 0.85], [8.187, 6.406, 3.793], [9.734, 0.215, 4.484], [4.166, 2.408, 9.862], [8.172, 1.92, 5.619], [4.589, 5.923, 8.646], [0.268, 1.937, 2.853], [2.561, 0.5, 8.306], [9.687, 2.845, 8.795], [0.714, 7.06, 7.986], [0.791, 9.619, 6.574], [8.752, 7.153, 1.452], [0.299, 1.763, 6.52], [5.376, 2.913, 1.72], [5.473, 0.068, 8.991], [0.477, 4.145, 5.46], [7.149, 4.027, 8.89], [3.662, 10.695, 0.046], [8.346, 0.809, 8.537], [8.752, 3.815, 3.765], [3.421, 1.4, 2.044], [1.913, 0.23, 4.351], [0.114, 8.557, 2.821], [6.15, 4.24, 4.24], [0.986, 1.894, 10.24], [6.964, 6.519, 10.206], [5.357, 7.716, 5.179], [7.241, 9.354, 3.804], [0.052, 10.755, 9.118], [2.85, 5.253, 3.163], [8.061, 1.344, 2.693], [9.169, 9.912, 1.875], [4.822, 8.012, 10.652], [7.249, 10.164, 6.408], [9.476, 8.428, 5.1], [1.951, 7.544, 4.808], [3.6, 2.794, 4.294], [1.044, 10.498, 1.051], [0.091, 5.654, 3.137], [1.108, 4.358, 8.751], [2.676, 7.963, 1.488], [9.029, 8.807, 8.152], [7.756, 9.566, 10.414]], "Sn": [[3.574, 7.368, 5.895], [7.951, 0.216, 0.948], [8.062, 8.294, 6.418], [3.523, 7.646, 9.25], [7.795, 2.553, 7.539], [0.376, 6.032, 9.624], [3.895, 0.737, 3.99], [1.856, 0.069, 10.145], [8.591, 7.683, 10.387], [0.77, 8.523, 0.926], [9.254, 5.301, 2.354], [0.293, 2.559, 1.014], [0.142, 8.932, 8.271], [1.445, 5.647, 4.594], [0.004, 3.583, 7.328], [4.376, 1.37, 7.947], [7.77, 5.069, 5.285], [6.879, 2.886, 3.025], [3.522, 3.431, 2.383], [4.4, 9.206, 1.255], [5.002, 1.33, 0.4], [1.761, 0.332, 6.391], [7.69, 0.25, 4.632], [7.137, 10.079, 8.53], [2.405, 5.922, 1.293], [9.01, 8.341, 3.176], [6.602, 5.984, 8.261]]}}, "structure_relaxed_by_dft": {"cubic_cell_side_angstrom": 10.916, "positions_angstrom": {"Al": [[5.646, 8.607, 3.746], [9.938, 1.18, 9.398]], "In": [[3.293, 4.228, 9.141], [5.96, 6.099, 1.072], [0.272, 10.676, 3.094], [4.583, 3.808, 5.826], [8.216, 3.646, 10.571], [10.094, 2.331, 4.643]], "O": [[4.318, 9.735, 3.308], [8.992, 3.979, 6.608], [7.429, 4.569, 1.512], [6.524, 8.091, 7.951], [7.012, 1.795, 10.91], [1.904, 8.87, 9.792], [4.199, 5.066, 0.964], [10.424, 8.318, 10.249], [2.457, 6.055, 10.056], [8.174, 6.354, 6.824], [5.902, 1.206, 4.076], [3.341, 3.083, 7.395], [9.316, 5.835, 9.715], [9.552, 1.353, 0.214], [5.579, 7.745, 2.225], [1.927, 3.817, 1.107], [0.54, 6.444, 0.725], [5.875, 2.27, 6.975], [5.936, 10.645, 1.271], [3.787, 0.52, 6.059], [3.496, 8.462, 7.483], [6.11, 5.046, 6.526], [3.142, 5.424, 5.918], [9.925, 4.044, 0.851], [8.161, 6.393, 3.784], [9.72, 0.207, 4.496], [4.152, 2.411, 9.838], [8.151, 1.932, 5.606], [4.566, 5.908, 8.628], [0.271, 1.936, 2.848], [2.562, 0.482, 8.285], [9.664, 2.846, 8.796], [0.66, 7.024, 7.957], [0.804, 9.577, 6.55], [8.735, 7.138, 1.451], [0.308, 1.763, 6.519], [5.371, 2.913, 1.7], [5.49, 0.114, 8.991], [0.474, 4.166, 5.466], [7.115, 4.015, 8.87], [3.663, 10.679, 0.038], [8.341, 0.803, 8.509], [8.754, 3.811, 3.763], [3.414, 1.391, 2.03], [1.907, 0.23, 4.342], [0.128, 8.534, 2.83], [6.136, 4.242, 4.213], [0.996, 1.884, 10.198], [6.937, 6.483, 10.197], [5.422, 7.71, 5.197], [7.241, 9.345, 3.784], [0.048, 10.726, 9.082], [2.839, 5.237, 3.161], [8.063, 1.343, 2.688], [9.171, 9.883, 1.872], [4.828, 8.017, 10.631], [7.202, 10.154, 6.389], [9.437, 8.393, 5.116], [2.019, 7.561, 4.765], [3.579, 2.793, 4.279], [1.039, 10.485, 1.043], [0.093, 5.675, 3.16], [1.097, 4.347, 8.755], [2.672, 7.958, 1.479], [8.978, 8.784, 8.117], [7.745, 9.551, 10.399]], "Sn": [[3.618, 7.36, 5.893], [7.955, 0.216, 0.947], [7.974, 8.266, 6.388], [3.526, 7.638, 9.24], [7.772, 2.544, 7.527], [0.363, 6.024, 9.622], [3.886, 0.741, 3.981], [1.854, 0.053, 10.117], [8.554, 7.66, 10.373], [0.758, 8.51, 0.925], [9.256, 5.289, 2.354], [0.304, 2.535, 1.0], [0.106, 8.904, 8.233], [1.456, 5.665, 4.605], [10.913, 3.585, 7.321], [4.358, 1.374, 7.927], [7.755, 5.054, 5.275], [6.876, 2.888, 3.0], [3.515, 3.42, 2.364], [4.393, 9.197, 1.257], [5.017, 1.327, 0.375], [1.758, 0.318, 6.376], [7.673, 0.259, 4.624], [7.128, 10.06, 8.511], [2.399, 5.918, 1.298], [9.009, 8.322, 3.185], [6.575, 5.962, 8.246]]}}, "run_times": ["r²SCAN response to a field in our DFT code, 4 runs (101 atoms): 26 to 34 s each on one H100."]}